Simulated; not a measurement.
{"formula": "Ga2GeSb", "space_group": "I-42d", "property": "orbital make-up of the electronic states", "method": {"name": "r²SCAN+rVV10, with Löwdin's projections of the states", "program": "our DFT code", "known_error": "In our tests on 61 crystals, our DFT code and VASP agreed within 0.05 eV on a centre and 1 point on a share nine times in ten, but another choice of orbitals often changes a share by 10 to 60% of itself, and typically moves a centre by 0.1 eV, or by 0.3 for an early metal's d and 0.7 for a metal's p."}, "notes": ["Our DFT code projects the states on free atoms' orbitals, made orthogonal by Löwdin's method, and our own script averages over energy, so counts and shares are approximate.", "A shell's centre is the mean energy of the middle 80% of its filled states, over all its element's atoms, and its marks are the means around their 10% and 90% points. Its count includes its share of the bonds, so a formally empty shell has one too.", "Energies are from the Fermi level, and states are counted down to −17 eV. A shell may have gaps between its marks, so its centre is a mean and needn't be a level. Weight in a distant band can pull a mark far out, and the centre too.", "Densities of states are of both spins, and are converged to about 5%, except beside narrow peaks and in dips. Those at the Fermi level are averaged over about 0.1 eV, so beside a steep edge they take in its tail.", "The rest of the states lies in shells that aren't named, such as most elements' outer s, or in no orbital, as between the atoms.", "These states are calculated without spin–orbit coupling, which would split Sb 5p."], "structure": {"cell": {"a": 5.89, "c": 11.739}, "sites": [["Ga", "8d", 0.2208, 0.25, 0.125], ["Ge", "4a", 0, 0, 0], ["Sb", "4b", 0, 0, 0.5]], "relaxed_in": "r²SCAN+rVV10", "starting_structure": "a calculated one from the Alexandria database"}, "values": {"filled_shells": {"Ga 4s": {"electrons_per_atom": 1.1, "centre_eV": -6.31, "lower_mark_eV": -10.1, "upper_mark_eV": -2.6}, "Ga 4p": {"electrons_per_atom": 2.0, "centre_eV": null, "lower_mark_eV": null, "upper_mark_eV": -0.5}, "Ge 4s": {"electrons_per_atom": 1.3, "centre_eV": -8.23, "lower_mark_eV": -10.2, "upper_mark_eV": -3.8}, "Ge 4p": {"electrons_per_atom": 2.8, "centre_eV": -2.43, "lower_mark_eV": -6.4, "upper_mark_eV": -0.4}, "Sb 5s": {"electrons_per_atom": 1.4, "centre_eV": -9.06, "lower_mark_eV": -10.7, "upper_mark_eV": -4.4}, "Sb 5p": {"electrons_per_atom": 3.2, "centre_eV": -2.46, "lower_mark_eV": -6.0, "upper_mark_eV": -0.5}}, "states_at_the_fermi_level_per_eV_per_atom": 0.48, "mean_states_per_eV_per_atom_in_ranges_from_the_fermi_level": {"−1.5 to 0 eV": 0.61, "−0.3 to 0 eV": 0.52, "0 to 0.3 eV": 0.39, "0 to 1.5 eV": 0.17}, "shares_at_the_fermi_level_percent": {"Ge 4p": 35, "Ga 4p": 33, "Sb 5p": 28, "Ga 4s": 2, "the rest": 1}, "states_at_the_fermi_level_per_eV_per_atom_of_its_element": {"Ga 4s": 0.017, "Ga 4p": 0.31, "Ge 4s": 0.009, "Ge 4p": 0.67, "Sb 5s": 0.009, "Sb 5p": 0.54}}, "ground_state": {"method": "r²SCAN+rVV10", "program": "our DFT code", "energy_above_hull_meV_per_atom": 92, "magnetic_order": "none"}, "notes_on_the_results": {"notes": ["Part of Ga 4p lies far down, among the s bands, which pull its lower mark down to −9.3 eV, and can pull its centre too, which comes out at −3.28 eV, so neither is given as a value.", "Within 1.5 eV of the Fermi level the density of states, per eV and atom and averaged over about 0.1 eV, is highest (0.71) at −0.90 eV. Within 1.5 eV of the Fermi level it is lowest (0.000) at the upper end of that range."]}, "run_times": {"this_property": ["Our DFT code, r²SCAN+rVV10 single point with density of states (8 atoms, 7×7×7 k-mesh, 13×13×13 k-mesh for the density of states): 38 s on 16 vCPUs (AMD EPYC)."]}}